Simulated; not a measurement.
{"series": "a molecule that passivates one dangling bond and frees an H atom (at H165, a dangling bond on Ga, backed by three N) in a stack of HfO₂ on GaN(0001), by the molecule", "what_changes": "the molecule", "about": "These values are gathered from the members' own records, and the series may have further members that aren't given here. A pair of members is compared in the methods that have both. The methods disagree on it if two put it in opposite orders, each by more than any stated margin, and it's otherwise too close to tell if one is within that margin. Signs are counted likewise. A percentage is null where the mean size is within the margin. Agreement between methods doesn't show that they're right.", "quantities": [{"quantity": "the barrier from the start, in eV", "methods_and_checks": ["Plane-wave PAW DFT, with waves that fade out about a cutoff of 510 eV and end at 561, the one k-point (¼, ¼, ¼) and 0.01 eV of Gaussian smearing. A learned potential proposed each route, and r²SCAN and HSE06 each relaxed its ends and its elastic band, unless a member's note says otherwise. The other hybrids are single points on HSE06's path, and the other functionals on r²SCAN's. Each member has its own lowest route, so the partner atoms can differ, as well as what the series changes. A route has a start and an end. Each is this route's own local minimum, with the reactants or the products side by side, and their lowest form can lie well under it. A site alone was relaxed once from the clean stack's structure, with no search for lower forms. Against 10 measured activation energies of H₂'s reaction with dangling bonds and of the H's loss, with zero-point terms, HSE06 was 0.35 eV off on average (16% of their size). That missed our marks, but beat predicting no change between like cases. The others' mean misses were: HISS 0.36 eV (17%), r²SCAN 0.39 eV (18%). At the Si and Ge of a channel, its barriers counted from H₂ in the gas were on average 0.33 eV too low (21%), and its energies to free an H atom 0.48 eV too high (18%). Some of the measured barriers count from H₂ dissolved in the oxide, which could move that first error by 0.1 eV (6%) either way. Those are all in Si, SiGe, SiC or SiO₂, and no other material's, passivant's or step's energy was checked."], "members": [{"member": "HF", "note": "In HSE06 and r²SCAN the H that is given off ends bonded to O164, and not as a free atom.", "HSE06": 0.76, "HISS": 0.73, "LC-ωPBE": 0.69, "r²SCAN": 0.72, "r²SCAN+rVV10": 0.75, "RPBE": 0.78}, {"member": "H₂", "note": "In HSE06 and r²SCAN the end reacted as it relaxed, so it was relaxed again with H264–H265 held apart, at about a learned potential's distance. It is no minimum, and energies that count from it depend on that distance. In HSE06 and r²SCAN the H that is given off ends bonded to Hf172, and not as a free atom. In HSE06 and r²SCAN the program warned that the band's barrier is doubtful. In HSE06 and r²SCAN no point of the path is higher than its end, which stands for the top.", "HSE06": 0.87, "HISS": 0.81, "LC-ωPBE": 0.73, "r²SCAN": 0.82, "r²SCAN+rVV10": 0.81, "RPBE": 0.98}], "agreement": {"margin": 0.05, "all methods": {"on_each_member's_sign": {"agree": 2, "disagree": 0}, "on_each_pair's_order": {"agree": 0, "disagree": 0, "too_close_to_tell": 1}}, "HISS against HSE06": {"on_each_member's_sign": {"agree": 2, "disagree": 0}, "on_each_pair's_order": {"agree": 1, "disagree": 0}, "mean_difference": -0.045, "mean_absolute_difference_as_percent_of_the_mean_size": 5.5, "mean_absolute_difference_in_changes_between_members_as_percent_of_their_mean_size": 27.3}, "LC-ωPBE against HSE06": {"on_each_member's_sign": {"agree": 2, "disagree": 0}, "on_each_pair's_order": {"agree": 0, "disagree": 0, "too_close_to_tell": 1}, "mean_difference": -0.105, "mean_absolute_difference_as_percent_of_the_mean_size": 12.9, "mean_absolute_difference_in_changes_between_members_as_percent_of_their_mean_size": 63.6}, "r²SCAN against HSE06": {"on_each_member's_sign": {"agree": 2, "disagree": 0}, "on_each_pair's_order": {"agree": 1, "disagree": 0}, "mean_difference": -0.045, "mean_absolute_difference_as_percent_of_the_mean_size": 5.5, "mean_absolute_difference_in_changes_between_members_as_percent_of_their_mean_size": 9.1}, "r²SCAN+rVV10 against HSE06": {"on_each_member's_sign": {"agree": 2, "disagree": 0}, "on_each_pair's_order": {"agree": 1, "disagree": 0}, "mean_difference": -0.035, "mean_absolute_difference_as_percent_of_the_mean_size": 4.3, "mean_absolute_difference_in_changes_between_members_as_percent_of_their_mean_size": 45.5}, "RPBE against HSE06": {"on_each_member's_sign": {"agree": 2, "disagree": 0}, "on_each_pair's_order": {"agree": 1, "disagree": 0}, "mean_difference": 0.065, "mean_absolute_difference_as_percent_of_the_mean_size": 8.0, "mean_absolute_difference_in_changes_between_members_as_percent_of_their_mean_size": 81.8}}}, {"quantity": "the top's height over the separated reactants, with the site neutral, any molecule in the gas and any carrier at the band edge of GaN, in eV", "methods_and_checks": ["Plane-wave PAW DFT, with waves that fade out about a cutoff of 510 eV and end at 561, the one k-point (¼, ¼, ¼) and 0.01 eV of Gaussian smearing. A learned potential proposed each route, and r²SCAN and HSE06 each relaxed its ends and its elastic band, unless a member's note says otherwise. The other hybrids are single points on HSE06's path, and the other functionals on r²SCAN's. Each member has its own lowest route, so the partner atoms can differ, as well as what the series changes. A route has a start and an end. Each is this route's own local minimum, with the reactants or the products side by side, and their lowest form can lie well under it. A site alone was relaxed once from the clean stack's structure, with no search for lower forms. Against 10 measured activation energies of H₂'s reaction with dangling bonds and of the H's loss, with zero-point terms, HSE06 was 0.35 eV off on average (16% of their size). That missed our marks, but beat predicting no change between like cases. The others' mean misses were: HISS 0.36 eV (17%), r²SCAN 0.39 eV (18%). At the Si and Ge of a channel, its barriers counted from H₂ in the gas were on average 0.33 eV too low (21%), and its energies to free an H atom 0.48 eV too high (18%). Some of the measured barriers count from H₂ dissolved in the oxide, which could move that first error by 0.1 eV (6%) either way. Those are all in Si, SiGe, SiC or SiO₂, and no other material's, passivant's or step's energy was checked."], "members": [{"member": "HF", "note": "In HSE06 and r²SCAN the H that is given off ends bonded to O164, and not as a free atom.", "HSE06": 0.77, "HISS": 0.64, "LC-ωPBE": 0.58, "r²SCAN": 0.44, "r²SCAN+rVV10": 0.25, "RPBE": 1.24}, {"member": "H₂", "note": "In HSE06 and r²SCAN the end reacted as it relaxed, so it was relaxed again with H264–H265 held apart, at about a learned potential's distance. It is no minimum, and energies that count from it depend on that distance. In HSE06 and r²SCAN the H that is given off ends bonded to Hf172, and not as a free atom. In HSE06 and r²SCAN the program warned that the band's barrier is doubtful. In HSE06 and r²SCAN no point of the path is higher than its end, which stands for the top.", "HSE06": 1.18, "HISS": 1.09, "LC-ωPBE": 1.04, "r²SCAN": 1.04, "r²SCAN+rVV10": 0.91, "RPBE": 1.56}, {"member": "H₂O", "note": "In HSE06 and r²SCAN the end reacted as it relaxed, so it was relaxed again with O264–H266 held apart, at about a learned potential's distance. It is no minimum, and energies that count from it depend on that distance. In HSE06 and r²SCAN the H that is given off ends bonded to Hf172, and not as a free atom. In HSE06 and r²SCAN the program warned that the band's barrier is doubtful. In HSE06 and r²SCAN no point of the path is higher than its end, which stands for the top. In HSE06 the path from the end has to climb at least 0.37 eV out of a well past the top, which is more than its barrier. So no rate is given that way. In HSE06 the path passes a well of at least 0.37 eV, so it is more than one step, and only one of its tops was climbed. In HSE06 the path dips at least 0.33 eV under its start on that side of the top, so the barrier from that dip is higher. In r²SCAN the path dips at least 0.11 eV under its start on that side of the top, so the barrier from that dip is higher. In r²SCAN another route's start, with the reactants placed otherwise, lies 0.11 eV under this one's, so the barrier from there is that much higher. The two paths differ in whether Hf226–O233 and Hf226–O262 change, so some of the functionals' spread may come from that.", "HSE06": 0.59, "HISS": 0.43, "LC-ωPBE": 0.36, "r²SCAN": 0.21, "r²SCAN+rVV10": -0.07, "RPBE": 1.16}, {"member": "NH₃", "note": "The two functionals' paths differ, so only the values on HSE06's are given here. In HSE06 the H that is given off ends bonded to O151, and not as a free atom. In HSE06 the program warned that the band's images may be in different electronic states. In HSE06 the program warned that an end may lie above its minimum, which would make the barrier from it too low. In HSE06 an atom over 5 Å away moves by over 0.4 Å between the ends, so the energies may include a change in the stack itself. In HSE06 the path passes a well of at least 0.21 eV, so it is more than one step, and only one of its tops was climbed. In r²SCAN the H that is given off ends bonded to Hf221 and Hf223, and not as a free atom. In r²SCAN another route's end, with the products placed otherwise, lies 0.25 eV under this one's, so the barrier from there is that much higher. The two paths differ in whether O152–Hf222, O153–Hf222, Hf181–O186, Hf222–O235, O151–H267, O164–Hf228, Hf177–O182, Hf187–O232, O193–Hf222, Hf222–O234, Hf222–O239, Hf221–H267 and Hf223–H267 change, so some of the functionals' spread may come from that. HSE06's end relaxed to another structure than r²SCAN's, with an atom over 0.7 Å away, so their reaction energies and the barriers from there can't be compared.", "HSE06": 1.2, "HISS": 1.01, "LC-ωPBE": 0.95}], "agreement": {"margin": 0.05, "all methods": {"on_each_member's_sign": {"agree": 3, "disagree": 1}, "on_each_pair's_order": {"agree": 5, "disagree": 0, "too_close_to_tell": 1}}, "HISS against HSE06": {"on_each_member's_sign": {"agree": 4, "disagree": 0}, "on_each_pair's_order": {"agree": 5, "disagree": 0, "too_close_to_tell": 1}, "mean_difference": -0.142, "mean_absolute_difference_as_percent_of_the_mean_size": 15.2, "mean_absolute_difference_in_changes_between_members_as_percent_of_their_mean_size": 14.7}, "LC-ωPBE against HSE06": {"on_each_member's_sign": {"agree": 4, "disagree": 0}, "on_each_pair's_order": {"agree": 5, "disagree": 0, "too_close_to_tell": 1}, "mean_difference": -0.202, "mean_absolute_difference_as_percent_of_the_mean_size": 21.7, "mean_absolute_difference_in_changes_between_members_as_percent_of_their_mean_size": 16.5}, "r²SCAN against HSE06": {"on_each_member's_sign": {"agree": 3, "disagree": 0}, "on_each_pair's_order": {"agree": 3, "disagree": 0}, "mean_difference": -0.283, "mean_absolute_difference_as_percent_of_the_mean_size": 33.5, "mean_absolute_difference_in_changes_between_members_as_percent_of_their_mean_size": 40.7}, "r²SCAN+rVV10 against HSE06": {"on_each_member's_sign": {"agree": 2, "disagree": 1}, "on_each_pair's_order": {"agree": 3, "disagree": 0}, "mean_difference": -0.483, "mean_absolute_difference_as_percent_of_the_mean_size": 57.1, "mean_absolute_difference_in_changes_between_members_as_percent_of_their_mean_size": 66.1}, "RPBE against HSE06": {"on_each_member's_sign": {"agree": 3, "disagree": 0}, "on_each_pair's_order": {"agree": 3, "disagree": 0}, "mean_difference": 0.473, "mean_absolute_difference_as_percent_of_the_mean_size": 55.9, "mean_absolute_difference_in_changes_between_members_as_percent_of_their_mean_size": 32.2}}}, {"quantity": "the reaction energy between the separated reactants and products, in eV", "methods_and_checks": ["Plane-wave PAW DFT, with waves that fade out about a cutoff of 510 eV and end at 561, the one k-point (¼, ¼, ¼) and 0.01 eV of Gaussian smearing. A learned potential proposed each route, and r²SCAN and HSE06 each relaxed its ends and its elastic band, unless a member's note says otherwise. The other hybrids are single points on HSE06's path, and the other functionals on r²SCAN's. Each member has its own lowest route, so the partner atoms can differ, as well as what the series changes. A route has a start and an end. Each is this route's own local minimum, with the reactants or the products side by side, and their lowest form can lie well under it. A site alone was relaxed once from the clean stack's structure, with no search for lower forms. Against 10 measured activation energies of H₂'s reaction with dangling bonds and of the H's loss, with zero-point terms, HSE06 was 0.35 eV off on average (16% of their size). That missed our marks, but beat predicting no change between like cases. The others' mean misses were: HISS 0.36 eV (17%), r²SCAN 0.39 eV (18%). At the Si and Ge of a channel, its barriers counted from H₂ in the gas were on average 0.33 eV too low (21%), and its energies to free an H atom 0.48 eV too high (18%). Some of the measured barriers count from H₂ dissolved in the oxide, which could move that first error by 0.1 eV (6%) either way. Those are all in Si, SiGe, SiC or SiO₂, and no other material's, passivant's or step's energy was checked."], "members": [{"member": "HF", "note": "In HSE06 and r²SCAN the H that is given off ends bonded to O164, and not as a free atom.", "HSE06": 0.18, "HISS": -0.01, "LC-ωPBE": -0.08, "r²SCAN": 0.06, "r²SCAN+rVV10": -0.04, "RPBE": 0.58}, {"member": "H₂", "note": "In HSE06 and r²SCAN the end reacted as it relaxed, so it was relaxed again with H264–H265 held apart, at about a learned potential's distance. It is no minimum, and energies that count from it depend on that distance. In HSE06 and r²SCAN the H that is given off ends bonded to Hf172, and not as a free atom. In HSE06 and r²SCAN the program warned that the band's barrier is doubtful. In HSE06 and r²SCAN no point of the path is higher than its end, which stands for the top.", "HSE06": 1.05, "HISS": 0.94, "LC-ωPBE": 0.88, "r²SCAN": 1.13, "r²SCAN+rVV10": 1.09, "RPBE": 1.33}], "agreement": {"margin": 0.05, "all methods": {"on_each_member's_sign": {"agree": 1, "disagree": 1}, "on_each_pair's_order": {"agree": 1, "disagree": 0}}, "HISS against HSE06": {"on_each_member's_sign": {"agree": 1, "disagree": 0, "too_close_to_tell": 1}, "on_each_pair's_order": {"agree": 1, "disagree": 0}, "mean_difference": -0.15, "mean_absolute_difference_as_percent_of_the_mean_size": 24.4, "mean_absolute_difference_in_changes_between_members_as_percent_of_their_mean_size": 9.2}, "LC-ωPBE against HSE06": {"on_each_member's_sign": {"agree": 1, "disagree": 1}, "on_each_pair's_order": {"agree": 1, "disagree": 0}, "mean_difference": -0.215, "mean_absolute_difference_as_percent_of_the_mean_size": 35.0, "mean_absolute_difference_in_changes_between_members_as_percent_of_their_mean_size": 10.3}, "r²SCAN against HSE06": {"on_each_member's_sign": {"agree": 2, "disagree": 0}, "on_each_pair's_order": {"agree": 1, "disagree": 0}, "mean_difference": -0.02, "mean_absolute_difference_as_percent_of_the_mean_size": 16.3, "mean_absolute_difference_in_changes_between_members_as_percent_of_their_mean_size": 23.0}, "r²SCAN+rVV10 against HSE06": {"on_each_member's_sign": {"agree": 1, "disagree": 0, "too_close_to_tell": 1}, "on_each_pair's_order": {"agree": 1, "disagree": 0}, "mean_difference": -0.09, "mean_absolute_difference_as_percent_of_the_mean_size": 21.1, "mean_absolute_difference_in_changes_between_members_as_percent_of_their_mean_size": 29.9}, "RPBE against HSE06": {"on_each_member's_sign": {"agree": 2, "disagree": 0}, "on_each_pair's_order": {"agree": 1, "disagree": 0}, "mean_difference": 0.34, "mean_absolute_difference_as_percent_of_the_mean_size": 55.3, "mean_absolute_difference_in_changes_between_members_as_percent_of_their_mean_size": 13.8}}}, {"quantity": "the reverse barrier, in eV", "methods_and_checks": ["Plane-wave PAW DFT, with waves that fade out about a cutoff of 510 eV and end at 561, the one k-point (¼, ¼, ¼) and 0.01 eV of Gaussian smearing. A learned potential proposed each route, and r²SCAN and HSE06 each relaxed its ends and its elastic band, unless a member's note says otherwise. The other hybrids are single points on HSE06's path, and the other functionals on r²SCAN's. Each member has its own lowest route, so the partner atoms can differ, as well as what the series changes. A route has a start and an end. Each is this route's own local minimum, with the reactants or the products side by side, and their lowest form can lie well under it. A site alone was relaxed once from the clean stack's structure, with no search for lower forms. Against 10 measured activation energies of H₂'s reaction with dangling bonds and of the H's loss, with zero-point terms, HSE06 was 0.35 eV off on average (16% of their size). That missed our marks, but beat predicting no change between like cases. The others' mean misses were: HISS 0.36 eV (17%), r²SCAN 0.39 eV (18%). At the Si and Ge of a channel, its barriers counted from H₂ in the gas were on average 0.33 eV too low (21%), and its energies to free an H atom 0.48 eV too high (18%). Some of the measured barriers count from H₂ dissolved in the oxide, which could move that first error by 0.1 eV (6%) either way. Those are all in Si, SiGe, SiC or SiO₂, and no other material's, passivant's or step's energy was checked."], "members": [{"member": "H₂", "note": "In HSE06 and r²SCAN the end reacted as it relaxed, so it was relaxed again with H264–H265 held apart, at about a learned potential's distance. It is no minimum, and energies that count from it depend on that distance. In HSE06 and r²SCAN the H that is given off ends bonded to Hf172, and not as a free atom. In HSE06 and r²SCAN the program warned that the band's barrier is doubtful. In HSE06 and r²SCAN no point of the path is higher than its end, which stands for the top.", "HSE06": 0.0, "HISS": 0.0, "LC-ωPBE": 0.0, "r²SCAN": 0.0, "r²SCAN+rVV10": 0.0, "RPBE": 0.0}, {"member": "H₂O", "note": "In HSE06 and r²SCAN the end reacted as it relaxed, so it was relaxed again with O264–H266 held apart, at about a learned potential's distance. It is no minimum, and energies that count from it depend on that distance. In HSE06 and r²SCAN the H that is given off ends bonded to Hf172, and not as a free atom. In HSE06 and r²SCAN the program warned that the band's barrier is doubtful. In HSE06 and r²SCAN no point of the path is higher than its end, which stands for the top. In HSE06 the path from the end has to climb at least 0.37 eV out of a well past the top, which is more than its barrier. So no rate is given that way. In HSE06 the path passes a well of at least 0.37 eV, so it is more than one step, and only one of its tops was climbed. In HSE06 the path dips at least 0.33 eV under its start on that side of the top, so the barrier from that dip is higher. In r²SCAN the path dips at least 0.11 eV under its start on that side of the top, so the barrier from that dip is higher. In r²SCAN another route's start, with the reactants placed otherwise, lies 0.11 eV under this one's, so the barrier from there is that much higher. The two paths differ in whether Hf226–O233 and Hf226–O262 change, so some of the functionals' spread may come from that.", "HSE06": 0.0, "HISS": 0.0, "LC-ωPBE": 0.0, "r²SCAN": 0.0, "r²SCAN+rVV10": 0.0, "RPBE": 0.0}, {"member": "NH₃", "note": "The two functionals' paths differ, so only the values on HSE06's are given here. In HSE06 the H that is given off ends bonded to O151, and not as a free atom. In HSE06 the program warned that the band's images may be in different electronic states. In HSE06 the program warned that an end may lie above its minimum, which would make the barrier from it too low. In HSE06 an atom over 5 Å away moves by over 0.4 Å between the ends, so the energies may include a change in the stack itself. In HSE06 the path passes a well of at least 0.21 eV, so it is more than one step, and only one of its tops was climbed. In r²SCAN the H that is given off ends bonded to Hf221 and Hf223, and not as a free atom. In r²SCAN another route's end, with the products placed otherwise, lies 0.25 eV under this one's, so the barrier from there is that much higher. The two paths differ in whether O152–Hf222, O153–Hf222, Hf181–O186, Hf222–O235, O151–H267, O164–Hf228, Hf177–O182, Hf187–O232, O193–Hf222, Hf222–O234, Hf222–O239, Hf221–H267 and Hf223–H267 change, so some of the functionals' spread may come from that. HSE06's end relaxed to another structure than r²SCAN's, with an atom over 0.7 Å away, so their reaction energies and the barriers from there can't be compared.", "HSE06": 1.13, "HISS": 1.11, "LC-ωPBE": 0.99}], "agreement": {"margin": 0.05, "all methods": {"on_each_member's_sign": {"agree": 1, "disagree": 0, "too_close_to_tell": 2}, "on_each_pair's_order": {"agree": 2, "disagree": 0, "too_close_to_tell": 1}}, "HISS against HSE06": {"on_each_member's_sign": {"agree": 1, "disagree": 0, "too_close_to_tell": 2}, "on_each_pair's_order": {"agree": 2, "disagree": 0, "too_close_to_tell": 1}, "mean_difference": -0.00667, "mean_absolute_difference_as_percent_of_the_mean_size": 1.8, "mean_absolute_difference_in_changes_between_members_as_percent_of_their_mean_size": 1.8}, "LC-ωPBE against HSE06": {"on_each_member's_sign": {"agree": 1, "disagree": 0, "too_close_to_tell": 2}, "on_each_pair's_order": {"agree": 2, "disagree": 0, "too_close_to_tell": 1}, "mean_difference": -0.0467, "mean_absolute_difference_as_percent_of_the_mean_size": 12.4, "mean_absolute_difference_in_changes_between_members_as_percent_of_their_mean_size": 12.4}, "r²SCAN against HSE06": {"on_each_member's_sign": {"agree": 0, "disagree": 0, "too_close_to_tell": 2}, "on_each_pair's_order": {"agree": 0, "disagree": 0, "too_close_to_tell": 1}, "mean_difference": 0.0, "mean_absolute_difference_as_percent_of_the_mean_size": null, "mean_absolute_difference_in_changes_between_members_as_percent_of_their_mean_size": null}, "r²SCAN+rVV10 against HSE06": {"on_each_member's_sign": {"agree": 0, "disagree": 0, "too_close_to_tell": 2}, "on_each_pair's_order": {"agree": 0, "disagree": 0, "too_close_to_tell": 1}, "mean_difference": 0.0, "mean_absolute_difference_as_percent_of_the_mean_size": null, "mean_absolute_difference_in_changes_between_members_as_percent_of_their_mean_size": null}, "RPBE against HSE06": {"on_each_member's_sign": {"agree": 0, "disagree": 0, "too_close_to_tell": 2}, "on_each_pair's_order": {"agree": 0, "disagree": 0, "too_close_to_tell": 1}, "mean_difference": 0.0, "mean_absolute_difference_as_percent_of_the_mean_size": null, "mean_absolute_difference_in_changes_between_members_as_percent_of_their_mean_size": null}}}]}